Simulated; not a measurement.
{"formula": "ThMn2Ge2", "space_group": "I4/mmm", "property": "altermagnetism and spin splitting", "method": {"name": "r²SCAN", "program": "dft", "known_error": "Its classing of a given order agreed with a second analysis for all 137 antiferromagnets in our tests, so it is as sure as the calculated order and structure."}, "notes": ["In the calculated order, spins are opposed in all of the Mn–Mn pairs at 2.91 Å and in none at 4.12 Å. The real crystal's pattern can be another.", "The values leave out spin–orbit coupling.", "The remaining notes are on the crystal's structure and ground state.", "r²SCAN can give a metal moments that are too large, or that the real one lacks, and can choose the wrong order.", "r²SCAN's large moments on Mn made several metals' volumes over 5% too large in our tests."], "values": {"is_altermagnet": false, "largest_spin_moment_within_a_sphere_μB": 3.6}, "measured": ["Measured on ThMn2Ge2 (phase not stated): ordered moment 1.8 μB (for Mn, 80 K, approximate, common to the compound series, neutron diffraction)."], "structure": {"cell": {"a": 4.115, "c": 11.139}, "sites": [["Th", "2a", 0, 0, 0], ["Mn", "4d", 0, 0.5, 0.25], ["Ge", "4e", 0, 0, 0.3827]], "relaxed_in": "r²SCAN", "starting_structure": "a calculated one from the Materials Project"}, "ground_state": {"method": "r²SCAN", "program": "dft", "energy_above_hull_meV_per_atom": 0, "magnetic_order": "antiferromagnetic"}, "notes_on_the_results": {"notes": ["It isn't an altermagnet, since a translation takes one spin's atoms to the other's, which makes the two spins' bands the same at every k-point. None of the orders that were searched is one."]}}